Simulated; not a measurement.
{"formula": "RbCaMnI5", "space_group": "C2/c", "property": "relaxed structure and formation energy", "method": {"name": "r²SCAN+U+rVV10 (U = 1.7 eV on Mn)", "program": "our DFT code", "known_error": "On oxides and halides with a U in our tests, it missed measured formation enthalpies by 0.03 eV per atom and volumes by 2% on average. Its competing phases and elements may have used any of our builds. Put on one zero, their energies agreed within 0.13 meV per atom in nine of ten, but about one magnetic run in fifty ended in another state."}, "notes": ["A learned potential took the relaxation's first steps, and DFT finished it. No distortion of lower symmetry was looked for, except any that an order of spins or orbitals brings, so the crystal may be unstable against one.", "The values with spin–orbit coupling rest on a further run, with no atom moved and the spins started along c. All the others leave it out. In our tests on six compounds, our DFT code and VASP differed by 0.01 eV per atom on average in the coupling's effect on the formation energy.", "The hull is built from a list of measured and predicted phases of these elements, in the same method. Most of those were relaxed by a learned potential and then loosely by DFT, which in a few left the potential's cell as it was.", "The energies of the metals with a U, and of O₂, F₂ and Cl₂, each have a shift that is fitted to measured formation enthalpies.", "A label such as I1 counts that element's sites, in the structure's order.", "The formation energy is relative to bcc Rb, fcc Ca, Mn's fitted energy and solid I₂.", "Our list of phases has no other structure of this formula, so none was compared.", "Its gap is called direct or indirect in the zone of the magnetic cell, which is twice as large as the crystal's primitive cell and folds its bands.", "In our tests on five chlorides and bromides, the gap in r²SCAN with a U was up to 1.5 eV too narrow.", "With spin–orbit coupling a gap in r²SCAN+U+rVV10 is usually too narrow, so it needn't be nearer the real one than the gap without.", "r²SCAN+U+rVV10 can choose the wrong magnetic order, or give one to a crystal that really has none."], "caution": "Some of these results are doubtful; see the notes after them.", "structure": {"cell": {"a": 10.158, "b": 13.486, "c": 10.994, "beta": 112.45}, "sites": [["Rb", "4e", 0, 0.3555, 0.25], ["Ca", "4a", 0, 0, 0], ["Mn", "4e", 0, 0.6831, 0.25], ["I", "4e", 0, 0.0898, 0.25], ["I", "8f", 0.1279, 0.2083, 0.619], ["I", "8f", 0.1833, 0.4292, 0.9513]], "relaxed_in": "r²SCAN+U+rVV10 (U = 1.7 eV on Mn)", "before_relaxation": {"source": "a calculated one from the Alexandria database", "space_group": "C2/c", "cell": {"a": 10.479, "b": 13.748, "c": 11.339, "beta": 113.79}, "sites": [["Rb", "4e", 0, 0.3474, 0.25], ["Ca", "4a", 0, 0, 0], ["Mn", "4e", 0, 0.6839, 0.25], ["I", "4e", 0, 0.0832, 0.25], ["I", "8f", 0.1176, 0.2088, 0.62], ["I", "8f", 0.1836, 0.4316, 0.9356]]}}, "values": {"formation_energy_eV_per_atom": -1.399, "energy_above_hull_meV_per_atom": 57, "band_gap_eV": 3.83, "gap_is_direct": true, "least_direct_gap_eV": 3.83, "density_g_per_cm3": 3.89, "volume_Å3_per_atom": 43.5, "magnetic_order": "antiferromagnetic", "kind_of_order_is_decided_in_this_method": false, "net_moment_μB_per_formula_unit": 0.0, "formation_energy_with_spin_orbit_eV_per_atom": -1.382, "band_gap_with_spin_orbit_eV": 3.6, "dimensions_of_bonding": 3, "is_polar": false, "nearest_neighbours_Å": {"Mn–I": 2.71, "Ca–I": 3.0, "Rb–I": 3.58}, "neighbours": {"Rb": "9 I (5 at 3.58 to 3.69 and 4 at 4.25 to 4.46 Å) and 1 Mn at 4.42 Å", "Ca": "6 I (2 at 3.00, 2 at 3.16 and 2 at 3.20 Å) [CaI₆ octahedron, angles 83 to 97°]", "Mn": "4 I (2 at 2.71 and 2 at 2.74 Å) [MnI₄ tetrahedron, angles 101 to 115°]", "I1": "2 Ca at 3.00 Å (132° apart) and 1 Rb at 3.58 Å", "I2": "1 Mn at 2.71 Å, 1 Ca at 3.16 Å and 2 Rb at 3.60 and 4.25 Å", "I3": "1 Mn at 2.74 Å, 1 Ca at 3.20 Å and 2 Rb at 3.69 and 4.46 Å"}, "lowest_mixture_of_other_formulas": [{"formula": "RbCaI3", "space_group": "Pnma", "share_of_atoms": 0.625, "formation_energy_eV_per_atom": -1.82, "structure_is_from": "the Materials Project"}, {"formula": "MnI2", "space_group": "P-3m1", "share_of_atoms": 0.375, "formation_energy_eV_per_atom": -0.848, "structure_is_from": "the Materials Project"}], "energy_above_that_mixture_meV_per_atom": 57}, "notes_on_the_results": {"notes": ["The lowest orders that were compared lie within 1 meV per magnetic atom of each other, so in this method the crystal would order only below about 10 K, if at all, unless other pairs of spins couple more strongly.", "Through its 6 I, Ca shares corners with 2 Ca (Ca–I–Ca 132°) and 4 Mn. Through its 4 I, Mn shares corners with 4 Ca. That count leaves out Rb.", "The magnetic order is undecided, since the lowest states are too close to rank with confidence.", "The gap depends on the order: in r²SCAN+U+rVV10 and on the same k-points, another state, with a net moment of 5.0 μB per formula unit, has a gap that is 0.18 eV narrower.", "Occupations of the d shells' natural orbitals, out of 1 for each spin, with U = 1.7 eV on Mn: Mn, majority 1.00 × 5 and minority 0.08 × 2, 0.06, 0.03 × 2.", "Its band edges weren't searched for again with spin–orbit coupling, so its gap with that may be too wide."]}, "run_times": {"relaxation_and_ground_state": ["The learned potential PET-OMat, first guess at the structure, which DFT may not use (16 atoms): 10 s on 4 vCPUs (AMD EPYC).", "Our DFT code, r²SCAN+U+rVV10 single point, 10 runs (spin-polarised): from 11 s (16 atoms, 18 k-points, light settings) to 22 s (32 atoms, 6 k-points, light settings) on 16 vCPUs, summing to 2.6 min.", "Our DFT code, r²SCAN+U+rVV10 single point, 2 runs (16 atoms, 12 k-points, spin-polarised, light settings): 29 to 37 s each on 4 vCPUs (Intel Xeon).", "Our DFT code, r²SCAN+U+rVV10 relaxation, 4 runs (spin-polarised): from 32 s (16 atoms, 16 k-points, 6 steps) to 90 s (32 atoms, 48 k-points, 2 steps) on 16 vCPUs (Intel Xeon), summing to 4.1 min.", "Our DFT code, r²SCAN+U+rVV10 single point with band energies, 3 runs (32 atoms, spin-polarised): from 41 s (6 k-points, bands at 11 k-points) to 2.1 min (48 k-points, bands at 5 k-points) on 16 vCPUs (Intel Xeon), summing to 4.7 min.", "Our DFT code, r²SCAN+U+rVV10+SOC single point with band energies (32 atoms, 6 k-points, bands at 11 k-points): 2.1 min on 16 vCPUs (Intel Xeon).", "Together these used 3.7 vCPU-hours."]}}